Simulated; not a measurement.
{"formula": "As2S3", "space_group": "P2_1/c", "property": "lattice thermal conductivity", "of": {"temperature_K": 600}, "method": {"name": "the phonons' Boltzmann equation with three-phonon, four-phonon and isotope scattering, and wave-like tunnelling between branches, on forces from r²SCAN+rVV10", "program": "The DFT code, phono3py 4.13 and FourPhonon 1.3, with our own scripts for the force constants", "known_error": "In our test of r²SCAN+rVV10 near 300 K on 14 crystals of layers or chains, and none of molecules, it was typically a factor of 1.4 from the measured value, and mostly too high."}, "notes": ["The conductivity is a mean over directions, for the perfect lattice as it is at 0 K, whether or not that survives to this temperature.", "The force constants were fitted to the forces in 70 randomly displaced supercells, with Born charges found by perturbation theory with r²SCAN.", "Across weak bonds the value is the least sure: in three layered crystals, other random supercells moved it by 11 to 24%, and the ratio of the best direction to the worst by up to 37%.", "The strongest bonds set the cubic forces' share, which says little of a loosely held atom.", "The carriers' medians are weighted by the heat that each mode carries, and that of the free path needn't be the product of the other two. These medians follow whichever modes still carry the heat, so more scattering can raise them.", "The carriers' speed along a direction is only its part that way, and the figures that name no direction are of the mean.", "Branches are counted from the lowest at each wavevector.", "The phonons' mesh has 325 wavevectors, and a listed mode's share of the heat is that of all its equivalent wavevectors together. The modes nearest Γ also stand for the longer waves that the mesh misses, so their shares, and those of the lowest frequencies, depend on the mesh. The four-phonon rates are sampled at random, so the lifetime and share of a mode that is scattered mostly that way can be far off.", "Tunnelling between branches is in the conductivity, and is left out of the shares of the heat and of the medians.", "The grains' walls are taken to scatter every phonon. The values by axis within one grain have the bulk crystal's tunnelling.", "An element's sites are numbered in the order in which the structure lists them.", "Wavevectors q are in the reciprocal axes of the conventional cell.", "The remaining notes are on the crystal's structure and ground state.", "The gap in r²SCAN+rVV10 is typically 20 to 30% too narrow, by our tests."], "structure": {"cell": {"a": 4.28, "b": 9.634, "c": 12.196, "beta": 110.07}, "sites": [["As", "4e", 0.0992, 0.3075, 0.2342], ["As", "4e", 0.3762, 0.179, 0.0129], ["S", "4e", 0.0569, 0.7061, 0.1224], ["S", "4e", 0.1672, 0.1028, 0.1517], ["S", "4e", 0.3865, 0.6222, 0.9007]], "relaxed_in": "r²SCAN+rVV10", "starting_structure": "a measured one from the Crystallography Open Database"}, "values": {"conductivity_W_per_m_K": 1.7, "conductivity_by_axis_W_per_m_K": {"a": 1.4, "b": 0.5, "c": 2.9}, "principal_conductivities_W_per_m_K": [0.5, 1.4, 3.1], "isotopically_pure_conductivity_W_per_m_K": 1.7, "conductivity_in_100_nm_grains_W_per_m_K": 1.4, "conductivity_by_axis_within_one_100_nm_grain_W_per_m_K": {"a": 1.2, "b": 0.42, "c": 2.5}, "frequency_below_which_heat_is_carried_in_100_nm_grains_cm-1": {"50%": 51, "90%": 106}, "percent_of_heat_by_the_lowest_three_branches_in_100_nm_grains": 39, "lattice_thermal_diffusivity_mm2_per_s": 0.97, "isochoric_heat_capacity_MJ_per_m3_K": 1.71, "heat_carriers": {"median_free_path_nm": 11, "median_speed_km_per_s": 1.9, "median_lifetime_ps": 5.3, "percent_of_heat_capacity_that_carries_half_the_heat": 2.0}, "heat_carriers_along_the_best_direction": {"median_speed_km_per_s": 1.9, "median_lifetime_ps": 4.8, "percent_of_heat_capacity_that_carries_half_the_heat": 1.3}, "heat_carriers_along_the_worst_direction": {"median_speed_km_per_s": 1.3, "median_lifetime_ps": 8.5, "percent_of_heat_capacity_that_carries_half_the_heat": 0.28}, "frequency_below_which_heat_is_carried_cm-1": {"50%": 47, "90%": 100}, "percent_of_heat_by_frequency_cm-1": {"0 to 20": 10, "20 to 40": 34, "40 to 60": 19, "60 to 80": 17, "80 to 100": 10, "100 to 120": 2, "120 to 140": 3, "over 140": 5}, "percent_of_heat_by_branch": {"1": 14, "2": 15, "3": 13, "4": 12, "5": 6, "6": 3, "7 to 60": 37}, "modes_that_carry_the_most_heat": [{"branch": 4, "at": "q = (0, 1/5, 1/5)", "equivalent_wavevectors": 4, "frequency_cm-1": 35, "speed_km_per_s": 4.6, "lifetime_ps": 14, "percent_of_heat": 3.6}, {"branch": 3, "at": "q = (1/13, 0, 0)", "equivalent_wavevectors": 2, "frequency_cm-1": 24, "speed_km_per_s": 4.4, "lifetime_ps": 20, "percent_of_heat": 2.5}, {"branch": 4, "at": "q = (0, 0, 1/5)", "equivalent_wavevectors": 2, "frequency_cm-1": 32, "speed_km_per_s": 4.8, "lifetime_ps": 13, "percent_of_heat": 1.8}, {"branch": 3, "at": "q = (1/13, 1/5, 0)", "equivalent_wavevectors": 4, "frequency_cm-1": 28, "speed_km_per_s": 3.2, "lifetime_ps": 12, "percent_of_heat": 1.4}, {"branch": 3, "at": "q = (1/13, 0, −1/5)", "equivalent_wavevectors": 2, "frequency_cm-1": 29, "speed_km_per_s": 4.3, "lifetime_ps": 12, "percent_of_heat": 1.4}, {"branch": 1, "at": "q = (0, 1/5, 1/5)", "equivalent_wavevectors": 4, "frequency_cm-1": 18, "speed_km_per_s": 2.5, "lifetime_ps": 18, "percent_of_heat": 1.3}, {"branch": 2, "at": "q = (0, 0, 1/5)", "equivalent_wavevectors": 2, "frequency_cm-1": 16, "speed_km_per_s": 2.8, "lifetime_ps": 28, "percent_of_heat": 1.2}, {"branch": 2, "at": "q = (1/13, 0, 0)", "equivalent_wavevectors": 2, "frequency_cm-1": 13, "speed_km_per_s": 2.4, "lifetime_ps": 30, "percent_of_heat": 1.1}], "heat_capacity_weighted_anharmonic_linewidth_percent_of_frequency": 2.8, "cubic_forces_at_classical_thermal_displacements_percent_of_harmonic": 22, "four_phonon_percent_of_heat_carrying_phonons_scattering": 15, "tunnelling_percent_of_conductivity": 10}, "ground_state": {"method": "r²SCAN+rVV10", "program": "dft", "energy_above_hull_meV_per_atom": 0, "magnetic_order": "none"}, "notes_on_the_results": {"notes": ["The direction of the lowest principal value lies along b.", "The conductivity would be 19% higher without four-phonon scattering, and 2% lower in the relaxation-time approximation.", "Our own correction for the longest sound waves, which phono3py's mesh samples poorly, gives 9% of the conductivity.", "Tunnelling isn't calculated again for the mean values without four-phonon scattering, with one isotope of each element and in grains, but is held at 0.17 W/(m K).", "By the fitted force constants, the lowest optical mode at Γ is 26 cm⁻¹, moving the atoms mostly along a, with 61% of its kinetic energy on As (33% on As1 and 27% on As2) and 39% on S (15% on S3 and 13% on S2); and the lowest mode of the waves that double the cell, at q = (0, 1/2, 0), is 19 cm⁻¹, moving the atoms mostly along a, with 61% of its kinetic energy on As (32% on As1 and 29% on As2) and 39% on S (14% on S3 and 13% on S2). Under 40 cm⁻¹ the fit can be off by tens of cm⁻¹, and can hide a weak instability.", "A separate calculation of its harmonic spectrum, by frozen waves, found no imaginary mode at its own wavevectors."]}, "run_times": {"this_property": ["Drawing of randomly displaced supercells: 2 s on 4 vCPUs (AMD EPYC).", "r²SCAN+rVV10 single point, 74 runs: from 13 s (80 atoms, 4 k-points) to 66 s (100 atoms, 12 k-points) on 16 vCPUs (AMD EPYC), summing to 27 min.", "r²SCAN DFPT permittivity and Born charges with their ground state (20 atoms, 45 k-points, further k-points of its own for the field's response): 67 s on 16 vCPUs (AMD EPYC).", "phono3py and FourPhonon, phonon Boltzmann transport with three-phonon scattering and randomly sampled four-phonon processes, after a fit of force constants to given forces (20 atoms, 325 three-phonon q-points): 3.8 min on 16 vCPUs (AMD EPYC).", "Together these used 8.6 vCPU-hours."]}}